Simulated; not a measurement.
{"formula": "KCrGeS3", "space_group": "P2_1/m", "property": "effective masses", "method": {"name": "r²SCAN without spin–orbit coupling or phonons, as the bare bands' conductivity masses, averaged over each edge's carriers at 300 K", "program": "The DFT code and BoltzTraP2 26.3.1", "known_error": "We have no test on magnets, whose masses depend strongly on the functional."}, "notes": ["A carrier's mass is the harmonic mean over directions.", "The distance to the next band is the least at one k-point, among the states within 0.1 eV of the edge.", "A density-of-states mass is that of one band with both spins which would hold as many carriers.", "The moments are held in their order, which a real crystal may have lost at 300 K. Another order, even of nearly the same energy, can halve or double a heavy mass.", "Coordinates of k are in the reciprocal axes of the conventional cell.", "The remaining notes are on the crystal's structure and ground state.", "r²SCAN can choose the wrong magnetic order, or give one to a crystal that really has none."], "caution": "The crystal's structure or ground state is in some doubt; see the notes after the results.", "values": {"electron_mass_mₑ": 1.1, "electron_masses_by_direction_mₑ": {"at 15° from [101]": 0.82, "along b": 0.92, "along [10−1]": 3.2}, "electron_density_of_states_mass_mₑ": 1.1, "effective_density_of_conduction_states_at_300_K_per_cm3": 3.1e+19, "conduction_bottom_at": "zone-boundary point k = (0, 0, 0.5)", "distance_to_the_next_conduction_band_of_its_spin_eV": 0.01, "distance_to_the_conduction_bottom_of_the_other_spin_eV": 0.43, "hole_mass_mₑ": 1.0, "hole_masses_by_direction_mₑ": {"along b": 0.49, "at 19° from the normal to the ab plane": 1.3, "at 19° from a": 8.0}, "hole_density_of_states_mass_mₑ": 1.5, "effective_density_of_valence_states_at_300_K_per_cm3": 4.6e+19, "valence_top_at": "near k = (0.5, 0.08, −0.5)", "distance_to_the_next_valence_band_of_its_spin_eV": 0.91, "distance_to_the_valence_top_of_the_other_spin_eV": 0.13}, "structure": {"cell": {"a": 7.904, "b": 3.633, "c": 10.229, "beta": 111.22}, "sites": [["K", "2e", 0.2087, 0.25, 0.2475], ["Cr", "2e", 0.6234, 0.25, 0.1501], ["Ge", "2e", 0.144, 0.25, 0.5604], ["S", "2e", 0.1468, 0.25, 0.7869], ["S", "2e", 0.5952, 0.25, 0.9104], ["S", "2e", 0.6401, 0.25, 0.3962]], "relaxed_in": "r²SCAN", "starting_structure": "a calculated one from the Open Quantum Materials Database"}, "ground_state": {"method": "r²SCAN", "program": "dft", "energy_above_hull_meV_per_atom": 41, "magnetic_order": "ferromagnetic", "kind_of_order_is_decided_in_this_method": false}, "notes_on_the_results": {"notes": ["The remaining notes are on the crystal's structure and ground state.", "The magnetic order is undecided, since the lowest states are too close to rank with confidence.", "Without a U, the gap in r²SCAN of a compound with moments on an open d shell can be several times too narrow."]}, "run_times": {"this_property": ["r²SCAN single point with band energies, 7 runs (12 atoms, 144 k-points, spin-polarised): from 12 s (bands at 1 k-point) to 38 s (bands at 320 k-points) on 16 vCPUs (Intel Xeon), summing to 2.8 min.", "BoltzTraP2, band interpolation and Boltzmann transport (12 atoms, 7 bands, 699 irreducible k-points): 29 s on 4 vCPUs (Intel Xeon).", "Together these used 46 vCPU-minutes."]}}